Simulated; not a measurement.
{"formula": "NiRh4Zn2Ge", "space_group": "P4/mmm", "property": "magnetocrystalline anisotropy and orbital moments", "method": {"name": "r²SCAN with spin–orbit coupling, in the projected form, by second variation, summed by tetrahedra", "program": "dft", "known_error": "On 20 ferromagnetic metals in our tests, given their measured structures and orders, it had the measured easy direction for 16 and the anisotropy constant within a factor of two for 10, but another order can reverse its sign. r²SCAN has no unique form for spins that can tilt. On 60 random magnets with small cells, in the DFT code but with smearing, older PAW data and coarser k-meshes, the spin–orbit part in its multicollinear form, which we trust less, differed from the projected form's by a median of 21%, and had the other sign for 6. In the projected form, second variation came within 10% of self-consistent runs for 56 of the 58 of those that had both."}, "notes": ["The anisotropy is for 0 K, and includes the dipolar energy. We haven't tested the orbital moments against measurements.", "The remaining notes are on the crystal's structure and ground state.", "r²SCAN can give a metal moments that are too large, or that the real one lacks, and can choose the wrong order."], "values": {"anisotropy_constant_MJ_per_m3": -0.94, "anisotropy_energy_meV_per_magnetic_atom": -0.62, "easy_plane_at_right_angles_to": "c", "direction_is_clear_of_the_k_point_error": true, "field_that_turns_it_out_of_the_plane_T": 9.0, "spin_magnetisation_T": 0.26, "orbital_moments_μB": {"spins along c": {"Ni": 0.092, "Rh": 0.014}, "spins along a": {"Ni": 0.102, "Rh": 0.014}}}, "structure": {"cell": {"a": 4.207, "c": 5.935}, "sites": [["Ni", "1a", 0, 0, 0], ["Rh", "4i", 0, 0.5, 0.2527], ["Zn", "1b", 0, 0, 0.5], ["Zn", "1c", 0.5, 0.5, 0], ["Ge", "1d", 0.5, 0.5, 0.5]], "relaxed_in": "r²SCAN", "starting_structure": "a calculated one from the Open Quantum Materials Database"}, "ground_state": {"method": "r²SCAN", "program": "dft", "energy_above_hull_meV_per_atom": 34, "magnetic_order": "ferromagnetic"}, "notes_on_the_results": {"notes": ["Spin–orbit coupling is added to the collinear state by second variation. In r²SCAN the spin moments within atomic spheres are Ni 1.22, Rh 0.34 μB. The magnetic atoms are taken to be those of Ni.", "The spins lie in the plane at right angles to c. Along c they cost 0.62 meV per magnetic atom more, so K = −0.94 MJ/m³, to within about 0.09 from the k-points and how they are summed.", "In meV per magnetic atom, the energy along a less that along c is made of −0.50 from spin–orbit coupling in second variation with smearing, −0.12 from removing the smearing and +0.00 from the dipolar fields between the atoms (without a sample's shape). Half the change in each element's spin–orbit energy is Ni +0.06, Rh −0.53, Zn +0.00, Ge −0.01. That splits what two elements cause together equally between them, and would add up to the first part if second order were exact.", "Orbital moments are means over a site's atoms, projected on orthogonalised (Löwdin) atomic orbitals, in second variation, and positive where parallel to the atom's spin.", "As a magnet it has no easy axis, and so no magnetic hardness.", "The dipolar part is summed over the spin density of the run without spin–orbit coupling. It leaves out each atom's field on itself, taking an atom to be all the points that lie nearest to it.", "In its projected form, r²SCAN sees the spin density only along the direction that is being tested, so a tilt of the spins away from that direction has no exchange field.", "The finest k-mesh has 15,309 points. The directions' energies are summed on it by tetrahedra, which have no smearing but converge more slowly with the k-mesh. The density, the spin and orbital moments and the elements' shares have a Gaussian smearing of 0.1 eV. The PAW data and the cutoff, of 528 eV, are the defaults of the DFT code."]}, "run_times": {"this_property": ["r²SCAN single point (8 atoms, 567 k-points, spin-polarised): 20 s on 4 vCPUs (Intel Xeon).", "NumPy and SciPy, dipolar sum over the spin density: 4 s on 4 vCPUs (Intel Xeon).", "r²SCAN single point with force-theorem magnetic anisotropy, continued from the converged state, 2 runs (8 atoms, 567 k-points, spin-polarised): 3.7 min (4,536-point k-mesh for the non-self-consistent bands) and 7.6 min (15,309-point k-mesh for the non-self-consistent bands) on 4 vCPUs (Intel Xeon).", "Together these used 47 vCPU-minutes."]}}